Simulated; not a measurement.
{"property": "adsorption energy", "adsorbate": "H", "adsorbate_name": "hydrogen atom", "adsorbate_formula": "H", "surface": "bare Ni(100)", "series": ["Adsorption of single atoms on bare Ni(100), changing the element"], "definition": "The energy of the slab with one adsorbate, less those of the relaxed clean slab and the free adsorbate, so that a negative one means binding. It has no zero-point, thermal or spin–orbit term.", "method": "Plane-wave PAW DFT, with a dipole correction and Gaussian smearing of 0.2 eV, extrapolated to none. r²SCAN+rVV10 relaxed the slabs at a cutoff of 570 eV with a shifted 2×2 mesh, and their energies are single points with a Γ-centred 3×3 mesh. rev-vdW-DF2, vdW-DF2 and RPBE each relaxed the lowest structure and its references again, with no search of its own (so a looser form may be lower in it) and with the slab scaled to its own lattice, at 510 eV (570 for vdW-DF2). The free adsorbate is in a box, at Γ with 0.01 eV of smearing. The DFT code's cutoffs are the middle of a smooth edge, and its single points have its search for lower electronic states. Its runs with the adsorbate are spin-polarised, with a free moment.", "slab": "The slab was cut from the bulk crystal, with 4 atomic layers. The lowest 2 are held at the bulk's places. Its cell has 64 Ni, and one adsorbate on one side, which is 1.04 per nm².", "search": "The learned potential PET-MAD with D3 and another learned potential proposed poses from 128 starts and 8 further moves. DFT took a few steps in 5 trials, and went on to relax 4. The search didn't look for reactions with the surface or for sites beneath it, which may lie lower. Starts were put in contact, so a barrier may lie between the gas and a structure here.", "known_errors": "Against 21 measured energies of atoms, CH₃, CO and NO on late transition metals, most at a higher coverage than ours, r²SCAN+rVV10 failed our check. It missed them by 0.55 eV on average (23% of their mean), always binding too strongly, and changes between like cases by 0.14 eV (38%). The other methods' errors in the energies were 20% in rev-vdW-DF2, 8% in vdW-DF2 and 8% in RPBE. For CO and NO alone r²SCAN+rVV10's error was 51%, and it put CO on another site on 4 of 5 metals where it is measured on top. Against the RPA on its own structures, on Cu, Ru, Mo and TiN, r²SCAN+rVV10 bound molecules more strongly by 0.42 eV on average (44%, in 38 cases), and atoms and radicals by 0.45 eV (12%, in 17). rev-vdW-DF2 did so by 21% and 13%. In 70 random cases, two searches that were at least as thorough as this one differed by over 0.05 eV in five (by up to 1.2 eV, or about 50%), and in a sixth only one of them found a minimum with the molecule whole. So a lower structure is missed in a few per cent or more. In 25 cases, 1.3 to 2 times the area moved the energy by 0.02 eV on average (1%), and 0.19 at most. On ten metallic faces two more held layers moved CO's and O's energies by 0.06 eV on average (2%), and by 0.13 at most.", "adsorption_energy_eV": {"r²SCAN+rVV10": -2.92, "rev-vdW-DF2": -2.91, "vdW-DF2": -2.55, "RPBE": -2.61}, "agreement": "The 4 functionals agree on the sign. They span 0.37 eV, or 13% of r²SCAN+rVV10's value.", "the_same_from_half_of_H2_eV": {"r²SCAN+rVV10": -0.58, "rev-vdW-DF2": -0.48, "vdW-DF2": -0.1, "RPBE": -0.32}, "in_r²SCAN+rVV10": {"geometry": {"about": "A bond here is a distance within 0.4 Å of the sum of two covalent radii, or 0.3 Å with H.", "binding": "It is bonded to 4 Ni of the surface.", "bonds_to_the_surface": {"adsorbate H to surface Ni": {"ang": [1.83, 1.83, 1.84, 1.84], "bond_index_ICOBI": [0.15, 0.15, 0.15, 0.15]}}, "height_of_its_lowest_H_over_the_outermost_Ni_ang": 0.66, "largest_move_in_the_slab_but_for_H_ang": {"Ni": 0.05}, "shortest_distance_to_its_periodic_images_ang": 9.8}, "parts_of_the_energy_eV": {"straining_the_slab": 0.01, "joining_the_two_in_those_shapes": -2.93}, "rVV10's_term_within_the_whole_eV": -0.04, "bader_charges_e": {"net_on_the_adsorbate's_atoms": -0.29, "at_its_closest_bonds_before_and_after": {"surface Ni": [-0.01, 0.06]}}, "work_function_clean_and_covered_eV": [5.03, 5.03], "d_band_centre_of_the_clean_site_from_the_fermi_level_eV": {"Ni": -1.71}, "moments_muB": {"free_adsorbate": 1.0, "clean_slab": 48.78, "slab_with_the_adsorbate": 48.38, "of_which_on_the_adsorbate_by_hirshfeld": -0.02, "sum_of_the_slab's_atoms'_sizes_clean_and_covered": [48.8, 48.4]}, "vibrations": {"about": "Harmonic and unscaled. The slab is fixed. Modes against the surface are rough, and those under 100 cm⁻¹ aren't listed.", "adsorbed_per_cm": [768, 556, 556], "change_of_zero_point_energy_on_adsorption_eV": 0.12}, "other_relaxed_structures": [{"binding": "It is bonded to 2 Ni of the surface.", "closest_bonds": ["adsorbate H to surface Ni, 1.62 Å", "adsorbate H to surface Ni, 1.63 Å"], "energy_from_the_same_zero_eV": -2.87}], "structure": {"about": "In Å, from the slab's nearest atom, with z along the outward normal.", "cell_ang": [[9.801, 0.0, 0.0], [0.0, 9.801, 0.0], [0.0, 0.0, 22.0]], "adsorbate": ["H -1.21 1.22 0.64"], "nearest_atoms_of_the_slab": ["Ni 0.00 0.00 0.00", "Ni 0.00 2.43 0.00", "Ni -2.43 2.43 0.00", "Ni -2.43 0.00 0.00", "Ni -1.21 1.21 -1.73", "Ni 1.24 1.22 -1.69", "Ni -1.21 -1.24 -1.69", "Ni -1.21 3.67 -1.69", "Ni -3.67 1.22 -1.69", "Ni 2.46 0.00 -0.02"]}}, "as_the_other_functionals_relaxed_it": {"rev-vdW-DF2": {"lattice_longer_by_percent": 0.9, "bond_from_its_H_to_Ni_ang": 1.84}, "vdW-DF2": {"lattice_longer_by_percent": 4.4, "binding": "It is near enough to the surface's Ni for a long or partial bond.", "distance_from_its_H_to_Ni_ang": 1.89}, "RPBE": {"lattice_longer_by_percent": 2.5, "binding": "It is near enough to the surface's Ni for a long or partial bond.", "distance_from_its_H_to_Ni_ang": 1.85}}, "orbital_levels_from_the_vacuum_eV": {"about": "An empty level within 1.2 eV of the vacuum is left out.", "r²SCAN+rVV10": {"free_adsorbate": {"highest_filled": -7.98}}}, "runs_below": "They are those on the slab with its adsorbate, and any that ran out of memory. The references' had like inputs, and are left out with their warnings. The first steps were stopped after six on purpose, which the DFT code can call a failure.", "run_times": ["relaxations with a learned potential, and not DFT (65 atoms): 3 s on one shared H100.", "search for poses with the learned potential PET-MAD-S 1.6.0 and D3 (65 atoms): 351 s on 16 vCPUs (AMD EPYC).", "r²SCAN+rVV10 first steps from several poses in the DFT code, 2 runs (65 atoms): 608 to 4,474 s each on 8 vCPUs (AMD EPYC).", "r²SCAN+rVV10 relaxation, 2 runs (65 atoms): 1,264 to 1,599 s each on 8 vCPUs (AMD EPYC, Intel Xeon).", "run in the DFT code that needed more memory: 1,357 s on 8 vCPUs (AMD EPYC).", "r²SCAN+rVV10 forces at displaced structures, for vibrations, in the DFT code (65 atoms): 1,520 s on 16 vCPUs (AMD EPYC).", "r²SCAN+rVV10 single point, 2 runs (65 atoms): 1,412 to 1,546 s each on 16 vCPUs (AMD EPYC).", "rev-vdW-DF2 relaxation (65 atoms): 182 s on 8 vCPUs (AMD EPYC).", "rev-vdW-DF2 single point (65 atoms): 198 s on 16 vCPUs (AMD EPYC).", "vdW-DF2 relaxation (65 atoms): 192 s on 8 vCPUs (AMD EPYC).", "vdW-DF2 single point (65 atoms): 151 s on 16 vCPUs (AMD EPYC).", "RPBE relaxation (65 atoms): 125 s on 8 vCPUs (AMD EPYC).", "RPBE single point (65 atoms): 105 s on 16 vCPUs (AMD EPYC)."]}